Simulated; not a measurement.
{"formula": "LaCu7O12", "space_group": "Im-3", "property": "phonon spectrum", "method": {"name": "harmonic phonons by finite displacements in r²SCAN", "program": "The DFT code for the forces and phonopy 4.13 for the interpolation, with our own scripts for the force constants and sums", "known_error": "In our tests of r²SCAN on magnetic insulators, mostly with a U, the highest optical frequency at Γ, without any longitudinal shift, was typically 1% from the measured one and at worst 35% (17 crystals), and the entropy, which lacks the spins' part, up to 22% too low (4)."}, "notes": ["The force constants are from frozen waves at 3 distinct wavevectors, on a superlattice that is at least 12 Å across.", "The LO–TO splitting is from Born charges and ε∞ found by perturbation theory with PBEsol+U, on the crystal as relaxed in PBEsol+U, with a U of 7 eV on Cu, so the longitudinal modes and the highest frequency are less sure than the rest.", "The sums over the modes are given whether or not the crystal survives to each temperature, and leave out anharmonicity, thermal expansion and the spins' part.", "An instability between the calculated wavevectors could be missed, as could a weak one to a uniform strain.", "The Debye temperature is that of a Debye spectrum with the same mean frequency, and can lie far from the usual one, which rests on the sound waves.", "The dispersion's lines are in the reciprocal axes of the conventional cell, and run from Γ up to the wave that doubles the primitive cell. A point with * is interpolated, which is least sure for the lowest branches, and can make a real mode imaginary. At ζ = 0 the longitudinal modes have their shift for that direction.", "The remaining notes are on the crystal's structure and ground state.", "r²SCAN can choose the wrong magnetic order, or give one to a crystal that really has none."], "caution": "The crystal's structure or ground state is in some doubt; see the notes after the results.", "values": {"has_imaginary_modes": false, "highest_frequency_cm-1": 609, "optical_frequencies_at_gamma_cm-1": [142, 142, 142, 160, 160, 160, 190, 190, 190, 196, 196, 211, 251, 251, 251, 252, 252, 252, 303, 303, 303, 305, 305, 305, 362, 362, 362, 367, 367, 394, 394, 394, 396, 396, 396, 452, 452, 452, 457, 526, 534, 534, 534, 536, 536, 536, 537, 537, 548, 585, 585, 594, 594, 594, 609, 609, 609], "frequencies_at_zone_boundary_cm-1": {"N": [100, 103, 122, 131, 148, 154, 159, 161, 176, 187, 190, 200, 209, 217, 226, 227, 227, 236, 237, 255, 260, 269, 275, 277, 285, 290, 299, 354, 359, 365, 374, 384, 386, 393, 401, 413, 442, 447, 469, 470, 476, 482, 503, 507, 510, 523, 527, 532, 536, 541, 561, 576, 580, 588, 590, 596, 596, 601, 604, 608], "H": [134, 134, 134, 162, 162, 162, 168, 168, 168, 181, 181, 181, 195, 195, 195, 214, 214, 214, 269, 269, 272, 272, 272, 286, 300, 300, 300, 330, 330, 330, 392, 392, 392, 406, 406, 426, 426, 446, 475, 475, 475, 488, 488, 488, 506, 506, 506, 538, 554, 554, 554, 588, 589, 589, 589, 590, 590, 596, 596, 596]}, "dispersion_cm-1": {"(ζ, 0, 0)": {"ζ = 0": [0, 0, 0, 142, 142, 144, 160, 160, 160, 190, 190, 191, 196, 196, 211, 251, 251, 252, 252, 252, 252, 303, 303, 304, 305, 305, 306, 362, 362, 362, 367, 367, 394, 394, 394, 396, 396, 397, 452, 452, 452, 457, 526, 534, 534, 536, 536, 536, 537, 537, 548, 555, 585, 585, 594, 594, 594, 609, 609, 609], "ζ = 1/2*": [81, 84, 134, 143, 144, 155, 160, 169, 173, 178, 188, 189, 192, 196, 213, 229, 238, 243, 250, 260, 275, 276, 278, 286, 295, 295, 296, 341, 354, 359, 381, 389, 390, 390, 402, 408, 431, 441, 447, 448, 483, 494, 504, 506, 518, 524, 527, 530, 538, 550, 558, 565, 584, 591, 594, 596, 596, 599, 602, 605], "ζ = 1": [134, 134, 134, 162, 162, 162, 168, 168, 168, 181, 181, 181, 195, 195, 195, 214, 214, 214, 269, 269, 272, 272, 272, 286, 300, 300, 300, 330, 330, 330, 392, 392, 392, 406, 406, 426, 426, 446, 475, 475, 475, 488, 488, 488, 506, 506, 506, 538, 554, 554, 554, 588, 589, 589, 589, 590, 590, 596, 596, 596]}, "(ζ, ζ, 0)": {"ζ = 0": [0, 0, 0, 142, 142, 144, 160, 160, 160, 190, 190, 191, 196, 196, 211, 251, 251, 252, 252, 252, 252, 303, 303, 304, 305, 305, 306, 362, 362, 362, 367, 367, 394, 394, 394, 396, 396, 397, 452, 452, 452, 457, 526, 534, 534, 536, 536, 536, 537, 537, 548, 555, 585, 585, 594, 594, 594, 609, 609, 609], "ζ = 1/4*": [59, 61, 109, 141, 142, 148, 160, 160, 167, 178, 189, 193, 197, 206, 212, 233, 238, 246, 259, 261, 264, 287, 287, 290, 291, 296, 302, 355, 359, 363, 373, 379, 389, 394, 395, 406, 420, 427, 451, 459, 465, 472, 515, 516, 520, 527, 530, 542, 542, 542, 556, 565, 585, 587, 593, 596, 598, 603, 604, 605], "ζ = 1/2": [100, 103, 122, 131, 148, 154, 159, 161, 176, 187, 190, 200, 209, 217, 226, 227, 227, 236, 237, 255, 260, 269, 275, 277, 285, 290, 299, 354, 359, 365, 374, 384, 386, 393, 401, 413, 442, 447, 469, 470, 476, 482, 503, 507, 510, 523, 527, 532, 536, 541, 561, 576, 580, 588, 590, 596, 596, 601, 604, 608]}, "(ζ, ζ, ζ)": {"ζ = 0": [0, 0, 0, 142, 142, 144, 160, 160, 160, 190, 190, 191, 196, 196, 211, 251, 251, 252, 252, 252, 252, 303, 303, 304, 305, 305, 306, 362, 362, 362, 367, 367, 394, 394, 394, 396, 396, 397, 452, 452, 452, 457, 526, 534, 534, 536, 536, 536, 537, 537, 548, 555, 585, 585, 594, 594, 594, 609, 609, 609], "ζ = 1/2*": [125, 125, 125, 141, 141, 141, 153, 153, 174, 174, 174, 220, 232, 232, 232, 241, 241, 241, 248, 248, 248, 252, 261, 261, 281, 281, 281, 362, 362, 362, 384, 384, 389, 389, 389, 438, 457, 457, 472, 472, 472, 496, 496, 496, 519, 522, 522, 522, 542, 542, 542, 586, 590, 590, 590, 594, 594, 604, 604, 604], "ζ = 1": [134, 134, 134, 162, 162, 162, 168, 168, 168, 181, 181, 181, 195, 195, 195, 214, 214, 214, 269, 269, 272, 272, 272, 286, 300, 300, 300, 330, 330, 330, 392, 392, 392, 406, 406, 426, 426, 446, 475, 475, 475, 488, 488, 488, 506, 506, 506, 538, 554, 554, 554, 588, 589, 589, 589, 590, 590, 596, 596, 596]}}, "density_of_states": {"bin_width_cm-1": 40, "percent_of_modes": [0, 1, 3, 7, 10, 8, 9, 7, 3, 9, 4, 7, 7, 10, 11, 4]}, "mean_frequency_cm-1": 365, "mean_frequency_by_element_cm-1": {"La": 150, "Cu": 262, "O": 443}, "debye_temperature_of_the_mean_frequency_K": 700, "widest_gap_cm-1": 24, "branch_groups": [{"branches": 27, "range_cm-1": [0, 306], "kinetic_energy_percent": {"Cu": 63, "O": 26, "La": 11}}, {"branches": 33, "range_cm-1": [330, 609], "kinetic_energy_percent": {"O": 88, "Cu": 12}}], "zero_point_energy_meV_per_atom": 67.8, "vibrational_free_energy_meV_per_atom": {"50 K": 68, "100 K": 67, "200 K": 60, "298 K": 46, "600 K": -33, "1000 K": -194}, "vibrational_entropy_J_per_K_mol_atoms": {"50 K": 0.6, "100 K": 3.2, "200 K": 10.4, "298 K": 17.2, "600 K": 32.2, "1000 K": 44.3}, "isochoric_heat_capacity_J_per_K_mol_atoms": {"50 K": 1.7, "100 K": 6.5, "200 K": 14.7, "298 K": 19.0, "600 K": 23.2, "1000 K": 24.3}, "isochoric_specific_heat_at_298_K_J_per_g_K": 0.49, "mean_on_site_force_constant_N_per_m": {"La": 206, "Cu": 314, "O": 201}, "rms_displacement_along_one_axis_at_298_K_Å": {"La": 0.059, "Cu": 0.058, "O": 0.071}, "rms_displacement_along_one_axis_at_0_K_Å": {"La": 0.03, "Cu": 0.035, "O": 0.053}}, "structure": {"cell": {"a": 7.291}, "sites": [["La", "2a", 0, 0, 0], ["Cu", "6b", 0, 0.5, 0.5], ["Cu", "8c", 0.25, 0.25, 0.25], ["O", "24g", 0, 0.1723, 0.3132]], "relaxed_in": "r²SCAN", "starting_structure": "a calculated one from the Alexandria database"}, "ground_state": {"method": "r²SCAN", "program": "dft", "energy_above_hull_meV_per_atom": 4, "magnetic_order": "antiferromagnetic"}, "notes_on_the_results": {"notes": ["The optical frequencies at Γ are without the shift of the longitudinal modes, which takes none above the highest.", "The zone's boundary is listed only where a wave doubles the cell. The softest mode there has 49% of its kinetic energy on La, 31% on Cu and 20% on O, and moves the atoms mostly across the wavevector. La moves furthest.", "The forces are those of its calculated antiferromagnetic order at 0 K.", "The remaining notes are on the crystal's structure and ground state.", "Without a U, the gap in r²SCAN of a compound with moments on an open d shell can be several times too narrow."]}, "run_times": {"this_property": ["r²SCAN single point, 30 runs (spin-polarised): from 30 s (40 atoms, 128 k-points) to 7.3 min (80 atoms, 64 k-points) on 16 vCPUs (AMD EPYC), summing to 2.3 h.", "PBEsol+U single point, 6 runs (40 atoms, 32 k-points, spin-polarised): 25 to 83 s each on 4 vCPUs (AMD EPYC), summing to 6.3 min.", "PBEsol+U single point, 2 runs (40 atoms, spin-polarised): 14 s (5×5×5 k-mesh) and 18 s (128 k-points) on 16 vCPUs (AMD EPYC).", "PBEsol+U search for the lowest filling of the orbitals (40 atoms, 2×2×2 k-mesh, spin-polarised, light settings): 66 s on 4 vCPUs (AMD EPYC).", "PBEsol+U relaxation (40 atoms, 54 k-points, spin-polarised, 5 steps): 22 s on 16 vCPUs (AMD EPYC).", "PBEsol+U single point with band energies, 3 runs (40 atoms, 5×5×5 k-mesh, spin-polarised): from 22 s (bands at 33 k-points) to 33 s (bands at 37 k-points) on 16 vCPUs (AMD EPYC), summing to 78 s.", "PBEsol+U DFPT permittivity and Born charges with their ground state (40 atoms, 5×5×5 k-mesh, 10×10×10 k-mesh for the field's response in a reduced basis, spin-polarised): 7.9 min on 32 vCPUs (AMD EPYC).", "phonopy, phonon spectrum and thermal properties from given force constants (20 atoms): 3 s on 4 vCPUs (AMD EPYC).", "phonopy, phonon density of states from given force constants (20 atoms): 2 s on 4 vCPUs (AMD EPYC).", "phonopy, phonon dispersion from given force constants (20 atoms): 1 s on 4 vCPUs (AMD EPYC).", "Together these used 42 vCPU-hours."]}}